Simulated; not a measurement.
{"formula": "AgCl", "space_group": "Fm-3m", "property": "band gap under pressure", "method": {"name": "r²SCAN, from cells of slightly less and more volume with the shape and atoms relaxed, at 0 K", "program": "our DFT code", "known_error": "In our tests of r²SCAN on nine mostly stiff crystals without moments, the gap's dE/d ln V was on average 1.0 eV from the measured one and its dE/dP 7 meV per GPa, though a soft crystal's error per GPa can be many times that."}, "notes": ["The remaining notes are on the crystal's structure and ground state.", "r²SCAN puts Cu's and Ag's filled d levels too high, so such a compound's gap is typically 1 to 2 eV too narrow, and can close."], "caution": "Some of these results are doubtful; see the notes after them.", "structure": {"cell": {"a": 5.545}, "sites": [["Ag", "4a", 0, 0, 0], ["Cl", "4b", 0.5, 0.5, 0.5]], "relaxed_in": "r²SCAN", "starting_structure": "a calculated one from the Materials Project"}, "values": {"gap_slope_with_pressure_meV_per_GPa": -0.5, "gap_slope_with_log_volume_eV": 0.02, "least_direct_gap_slope_with_log_volume_eV": -3.46, "hydrostatic_bulk_modulus_GPa": 50.5}, "measured": ["The measured bulk modulus is 44 GPa, from the elastic constants (quoted by Toher et al., arXiv:1611.05714, 2016).", "Crystals usually soften as they warm, so a modulus that is measured at room temperature tends to lie below the true one at 0 K.", "Measured: bulk modulus 44.04 GPa (face centered cubic).", "Measured: bulk modulus 46.3 GPa (230 K, derived from single-crystal elastic constants).", "Measured: bulk modulus 44.2 GPa (single crystal, 298 K, from single-crystal elastic constants)."], "ground_state": {"method": "r²SCAN", "program": "our DFT code", "energy_above_hull_meV_per_atom": 0, "band_gap_eV": 1.48, "magnetic_order": "none"}, "notes_on_the_results": {"notes": ["With 2% less and more volume (steps of 0.02 in ln V), and the shape and atoms relaxed, the pressure changes by +1.06 and −0.96 GPa, which is a bulk modulus of 50.5 GPa.", "The r²SCAN gap changes by 0 meV when squeezed and by +1 meV when stretched, so dE/d ln V is 0.02 eV and dE/dP is −0.5 meV per GPa.", "The least direct gap changes by +71 meV when squeezed and by −67 meV when stretched, so its dE/d ln V is −3.46 eV and its dE/dP is 68.4 meV per GPa.", "A slope of under 1 eV in the volume is within the method's error, so even its sign is unsure.", "The remaining notes are on the crystal's structure and ground state.", "The crystal's relaxation began in space group P2_1/m with 4 atoms in the primitive cell, and ended within 0.03 Å of the higher symmetry of space group Fm-3m.", "Only estimates put some other structures of this formula higher, so one may still be lower. They rest partly on a stored DFT result in VASP's r²SCAN+rVV10, shifted by a fit to the scale of our DFT code's r²SCAN, and partly on structures that a learned potential relaxed, and DFT didn't."]}, "run_times": {"this_property": ["Our DFT code, r²SCAN relaxation in a fixed cell, 3 runs (2 atoms, 1,024 k-points, 1 step): 4 to 5 s each on 4 vCPUs (AMD EPYC), summing to 14 s.", "Our DFT code, r²SCAN single point with band energies, 3 runs (2 atoms, 6×6×6 k-mesh, bands at 33 k-points): 3 to 4 s each on 4 vCPUs (AMD EPYC), summing to 11 s.", "Together these used 1.7 vCPU-minutes."]}}